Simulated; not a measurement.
{"formula": "Ba2CaWO6", "space_group": "I4/m", "property": "surface energy and band edges", "of": {"face": "(0 0 1)", "terminations": ["O, with 2 Ba at 0.18 Å beneath it as cut", "CaWO4, with O at 1.93 Å beneath it as cut"]}, "method": {"name": "r²SCAN on a slab, with HSE06 for the band edges that are marked so", "program": "dft", "known_error": "In our tests on ten faces, ionisation energies were on average 0.4 eV off in HSE06 and 0.8 in r²SCAN, and up to 1.1 and 1.7 too low (MgO), and seven faces' affinities 0.3 and 0.4 eV off on average, and up to 0.9 and 1.2; the surface energy is untested."}, "notes": ["The band edges are the crystal's own, and leave out the face's states in the gap, which either side may hold.", "The cut breaks 22.8 Ba–O (2.82 to 3.15 Å), 2.8 Ca–O (2.29 Å) and 2.8 W–O (1.93 Å) bonds per nm², for the two new faces together.", "The slab's two sides differ, so its energy and stress are their means, and any pair of numbers is in the order of the terminations.", "The slab is bare and stoichiometric. A learned potential (PET-OMat) chose its cut and starting positions, from which r²SCAN relaxed it, with its middle held. A reconstruction may have been missed.", "The values leave out spin–orbit coupling.", "The remaining notes are on the crystal's structure and ground state.", "In a wide-gap oxide of Ti, V, Nb, Ta, Mo or W, the gap in r²SCAN is typically 0 to 15% below the measured edge of absorption, by our tests."], "structure": {"cell": {"a": 5.928, "c": 8.44}, "sites": [["Ba", "4d", 0, 0.5, 0.25], ["Ca", "2a", 0, 0, 0], ["W", "2b", 0, 0, 0.5], ["O", "4e", 0, 0, 0.2716], ["O", "8h", 0.2442, 0.2998, 0]], "relaxed_in": "r²SCAN", "starting_structure": "a measured one from the Crystallography Open Database", "slab": {"atoms": 50, "thickness_A": 21.1, "surface_cell": {"a": 5.93, "b": 5.93, "gamma": 90.0}}}, "values": {"mean_surface_energy_J_per_m2": 1.07, "ionisation_energy_eV": [4.6, 5.72], "electron_affinity_eV": [1.26, 2.38], "ionisation_energy_hse06_eV": [5.26, 6.39], "electron_affinity_hse06_eV": [0.91, 2.04], "filled_surface_states_above_valence_top_eV": 1.02, "mean_tensile_surface_stress_averaged_over_directions_N_per_m": 1.4, "outer_atoms_move_out_from_slab_middle_A": [{"O": 0.0}, {"Ca": 0.12, "W": -0.28, "O": -0.07}]}, "ground_state": {"method": "r²SCAN", "program": "dft", "energy_above_hull_meV_per_atom": 0, "magnetic_order": "none"}, "notes_on_the_results": {"notes": ["Another cut of this face gives 1.14 J/m²."]}, "run_times": {"this_property": ["The learned potential PET-OMat, first guess at the structure, which DFT may not use (10 atoms): 12 s on 4 vCPUs (AMD EPYC).", "The learned potential PET-OMat, screening and relaxations of candidate slabs, 4 runs (at most 128 atoms): from 67 s (1 face) to 11 min (12 faces) on 16 vCPUs (AMD EPYC), summing to 16 min.", "r²SCAN single point, 13 runs (cell with vacuum): from 19 s (50 atoms, 16 k-points) to 54 s (100 atoms, 8 k-points) on 16 vCPUs (AMD EPYC), summing to 6.3 min.", "r²SCAN single point, 9 runs: from 15 s (10 atoms, 96 k-points) to 67 s (30 atoms, 9 k-points, cell with vacuum) on 4 vCPUs (AMD EPYC), summing to 5.0 min.", "r²SCAN relaxation in a fixed cell, 10 runs (cell with vacuum): from 16 s (30 atoms, 9 k-points, 6 steps) to 73 s (100 atoms, 4 k-points, 8 steps) on 16 vCPUs (AMD EPYC), summing to 6.5 min.", "r²SCAN single point with band energies, 5 runs (cell with vacuum): from 37 s (50 atoms, 16 k-points, bands at 20 k-points) to 2.5 min (100 atoms, 8 k-points, bands at 22 k-points) on 16 vCPUs (AMD EPYC), summing to 8.6 min.", "r²SCAN single point with band energies (10 atoms, 4×4×4 k-mesh, bands at 1 k-point): 9 s on 4 vCPUs (AMD EPYC).", "HSE06 single point with band energies (10 atoms, 4×4×4 k-mesh, bands at 1 k-point): 8 s on 16 vCPUs (AMD EPYC).", "HSE06 single point, 5 runs (cell with vacuum): from 2.1 min (30 atoms, 9 k-points) to 92 min (60 atoms, 6 k-points) on 16 vCPUs (AMD EPYC), summing to 2.3 h.", "Together these used 47 vCPU-hours.", "These runs were for 5 cuts of its faces together."]}}